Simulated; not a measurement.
{"material": "amorphous SiO₂/largely crystalline HfO₂ with an oxide layer of 50% B and 50% Sr", "family": "dipole layers between amorphous silica and largely crystalline hafnia", "design": {"dopant": "B", "codopant": "Sr", "share": 50}, "added_cations_1e14_per_cm2": {"B": 3.63, "Sr": 3.63}, "method": "Learned potentials made this structure. NEP89 quenched the two films, and PET-MAD relaxed them, and then, with every mass set to 25 u, melted the middle of the stack at 5000 K, held it at 3200 K for 4.5 ps, cooled it to 1400 K in 9 ps and then to 100 K, and relaxed it. r²SCAN at 500 eV (PAW, Γ point, dipole correction) then relaxed it for up to 12 steps, towards 0.12 eV/Å. Atoms tagged 0 stayed where the potentials put them, and those tagged 2 moved as one body. The undoped stacks' and crystalline oxides' values were calculated beforehand in the DFT code, with the same PAW files. A threshold shift is the vacuum step of a blank, which is the same stack with a layer of HfO₂, less this stack's.", "check_against_measurements": "This method missed its check: for six elements, differences between mean shifts were 0.32 V off, where 0.25 was allowed and predicting no change gives 0.44. That supports a large change's direction, and not its size. The other quantities are unchecked. No measured shift was compared for B. Measured with Sr alone, in other stacks: the most negative of five caps of unknown dose (Kirsch et al., Applied Physics Letters, 2008), whose shifts were 0.25 to 0.6 V in size (Sivasubramani et al., VLSI Symposium 2007).", "limits": "There is no silicon channel, gate metal or fixed charge, and the layer was put at the interface by hand. The potentials have no explicit long-range electrostatics. PET-MAD's energies favour large dipoles more than r²SCAN's do, so it probably exaggerates differences between layers. The slab's free faces can set its gap. The melt's height is fixed by an assumed volume for each oxide, which the added thickness mostly repeats.", "note": "This is one small glass. Its step scatters from glass to glass by 0.6 to 1.2 V, depending on the layer, so only the mean of many is a prediction. A state's shares are as the DFT code divides it among the atoms, and another division would give other shares.", "zero_of_the_shifts": "The blank only adds HfO₂ to HfO₂, which should shift nothing, yet its vacuum step lies 0.26 ± 0.05 V from that of the stack with no layer, for an unknown cause. So the zero of these shifts is unsure by about that much, and those from the blank were mostly more negative than the measured ones.", "threshold_shift_of_all_cells_V": {"mean": -0.779, "standard_error": 0.09, "cells": 127, "mean_from_the_stack_with_no_layer": -0.516}, "r2SCAN": {"vacuum_step_hafnia_less_silica_eV": -0.855, "slab_gap_eV": 4.033, "highest_filled_state_shares": {"Si": 0.0, "O": 0.96, "Hf": 0.04, "B": 0.0, "Sr": 0.0}, "lowest_empty_state_shares": {"Si": 0.0, "O": 0.4, "Hf": 0.6, "B": 0.0, "Sr": 0.01}, "threshold_shift_V": -0.839, "largest_force_left_eV_per_angstrom": 0.077, "dopants": {"B": {"effective_coordination_number": 2.95, "oxygen_bond_angstrom": 1.368, "share_of_its_oxygens_on_Si": 0.27, "share_of_its_oxygens_on_Hf": 0.55}, "Sr": {"effective_coordination_number": 5.68, "oxygen_bond_angstrom": 2.542, "share_of_its_oxygens_on_Si": 0.43, "share_of_its_oxygens_on_Hf": 0.61}}, "Si_O_Si_bridges": 44, "oxygens_on_one_Si": 9, "O_O_bonds": 0}, "structure_from_the_learned_potentials": {"cell_angstrom": [10.5, 10.5, 29.0], "elements": "Si O O O O O Si O O O O O Si Si O Si O O O Si O O O Si O Si Si Si O O Si Si O Si Si Si O O O Si Si O Si O O Si O O O O O Si O Si O O O O Si O Si O Si O O O O O O O O O O O O O O O Hf Hf O O O O O Hf Hf Hf Hf O O O O O O O Hf O Hf Hf O Hf O Hf Hf O O O O O Hf O O O O O O Hf O O O Hf O O Hf Hf O Hf O O Hf O Hf Hf O Hf O O O O O O Hf Hf O O O O O B B O B Sr Sr O O O B O Sr Sr", "tags": "110111110011111110000100100001110110001000001000001010101010001011100111111222121221212111212211212222212221112112122112121111122212212211122211111111111111111111", "positions_angstrom": [[0.767, 1.575, 11.532], [0.24, 5.405, 12.405], [5.498, 1.942, 7.836], [5.446, 8.449, 12.443], [1.831, 7.352, 14.518], [4.659, 3.374, 13.475], [2.533, 6.589, 9.499], [1.939, 0.462, 11.241], [8.62, 5.064, 6.736], [3.021, 6.167, 8.042], [10.436, 1.031, 12.78], [8.809, 7.798, 11.144], [5.118, 8.148, 10.731], [9.22, 5.004, 12.975], [3.702, 7.227, 10.391], [7.739, 6.456, 15.263], [2.854, 5.083, 12.598], [2.45, 4.68, 5.833], [6.457, 4.384, 8.065], [3.416, 8.642, 6.297], [3.221, 0.674, 7.476], [8.243, 5.926, 9.279], [1.993, 8.897, 7.093], [6.089, 3.212, 7.014], [3.475, 5.306, 15.073], [8.752, 9.887, 7.358], [2.376, 6.126, 6.528], [6.188, 8.374, 7.848], [5.011, 3.895, 6.01], [3.879, 1.613, 9.942], [1.562, 4.647, 11.769], [3.582, 0.537, 11.133], [9.232, 0.253, 6.059], [7.827, 6.564, 10.745], [3.112, 6.866, 15.43], [0.744, 7.982, 7.62], [3.233, 3.182, 7.829], [9.786, 8.64, 7.531], [1.227, 7.62, 9.184], [7.53, 5.58, 7.852], [8.826, 3.444, 6.637], [0.48, 1.343, 7.676], [0.002, 1.269, 6.117], [3.533, 9.895, 5.267], [1.771, 5.416, 10.34], [3.462, 3.5, 6.229], [7.404, 2.807, 6.166], [4.726, 8.61, 7.23], [8.807, 0.345, 8.678], [3.287, 2.171, 5.323], [6.984, 7.692, 14.421], [3.953, 1.818, 8.378], [2.764, 6.915, 17.003], [2.821, 0.724, 5.87], [4.413, 7.787, 14.938], [9.991, 2.781, 5.71], [6.147, 0.629, 15.45], [9.069, 2.975, 8.179], [5.479, 7.458, 13.704], [6.768, 6.92, 7.43], [9.789, 1.638, 8.736], [0.836, 6.633, 6.69], [4.078, 4.845, 13.616], [7.237, 9.408, 7.184], [4.14, 9.598, 10.801], [1.428, 3.059, 11.72], [8.997, 5.898, 14.379], [3.229, 7.18, 5.616], [1.272, 0.677, 5.356], [6.228, 6.821, 10.81], [8.972, 9.419, 17.796], [5.986, 8.733, 9.41], [1.784, 1.097, 18.15], [7.542, 6.617, 19.356], [6.359, 9.226, 19.525], [9.948, 5.336, 23.684], [1.891, 5.341, 23.723], [7.459, 3.593, 21.915], [9.934, 2.064, 14.571], [0.743, 0.086, 23.304], [0.478, 8.518, 16.073], [9.986, 3.585, 21.727], [1.892, 8.835, 23.723], [4.415, 0.131, 17.836], [4.693, 5.347, 23.665], [8.272, 2.627, 18.062], [3.324, 8.84, 22.189], [5.226, 1.742, 16.893], [3.193, 10.49, 19.303], [3.615, 8.533, 19.953], [4.694, 1.847, 23.667], [0.388, 6.627, 18.629], [9.985, 7.087, 21.727], [4.734, 7.092, 21.707], [0.768, 0.883, 15.805], [3.494, 1.842, 20.087], [8.576, 5.343, 22.211], [1.042, 3.382, 15.064], [8.576, 1.843, 22.211], [0.744, 7.088, 23.306], [7.461, 7.095, 21.916], [5.984, 0.095, 23.299], [4.693, 8.844, 23.663], [2.172, 2.393, 16.32], [0.745, 3.587, 23.306], [2.205, 0.087, 21.905], [4.733, 3.59, 21.71], [8.554, 4.601, 18.195], [10.01, 1.272, 18.45], [2.993, 5.48, 19.902], [5.986, 3.594, 23.298], [6.399, 3.298, 17.485], [8.932, 8.821, 20.164], [7.133, 5.345, 23.728], [1.602, 9.171, 18.635], [2.208, 3.59, 21.908], [9.948, 8.843, 23.683], [5.718, 7.409, 19.829], [0.89, 3.242, 18.002], [1.895, 1.836, 23.723], [7.071, 0.863, 17.894], [5.986, 7.095, 23.295], [3.735, 3.133, 17.679], [5.594, 4.935, 19.443], [2.271, 7.177, 18.887], [6.715, 5.345, 17.781], [8.135, 5.389, 11.872], [3.325, 1.84, 22.191], [7.136, 1.846, 23.733], [7.457, 0.096, 21.917], [4.019, 3.795, 19.532], [7.133, 8.846, 23.729], [3.324, 5.342, 22.191], [7.933, 10.477, 19.504], [2.205, 7.09, 21.904], [8.575, 8.846, 22.21], [9.066, 2.723, 16.252], [9.202, 3.486, 13.381], [8.17, 1.874, 20.068], [4.732, 0.093, 21.71], [9.953, 1.837, 23.68], [9.984, 0.083, 21.724], [9.132, 7.535, 18.668], [0.346, 10.068, 17.283], [8.238, 0.818, 14.379], [6.645, 5.392, 15.714], [10.308, 1.756, 10.237], [5.231, 5.93, 13.274], [3.792, 1.778, 15.499], [0.697, 8.19, 14.767], [4.997, 2.091, 13.127], [8.302, 7.002, 16.712], [6.906, 1.089, 14.424], [6.305, 9.094, 16.816], [8.436, 9.574, 12.733], [4.139, 1.267, 12.469], [6.302, 1.691, 13.339], [10.416, 8.564, 13.749], [0.683, 1.976, 18.359], [5.41, 7.075, 17.931], [10.373, 4.977, 16.581], [0.716, 7.847, 11.663]]}, "structure_after_r2SCAN": {"cell_angstrom": [10.5, 10.5, 29.0], "elements": "Si O O O O O Si O O O O O Si Si O Si O O O Si O O O Si O Si Si Si O O Si Si O Si Si Si O O O Si Si O Si O O Si O O O O O Si O Si O O O O Si O Si O Si O O O O O O O O O O O O O O O Hf Hf O O O O O Hf Hf Hf Hf O O O O O O O Hf O Hf Hf O Hf O Hf Hf O O O O O Hf O O O O O O Hf O O O Hf O O Hf Hf O Hf O O Hf O Hf Hf O Hf O O O O O O Hf Hf O O O O O B B O B Sr Sr O O O B O Sr Sr", "tags": "110111110011111110000100100001110110001000001000001010101010001011100111111222121221212111212211212222212221112112122112121111122212212211122211111111111111111111", "positions_angstrom": [[0.711, 1.532, 11.532], [0.165, 5.335, 12.4], [5.498, 1.942, 7.836], [5.397, 8.411, 12.427], [1.7, 7.349, 14.42], [4.59, 3.327, 13.561], [2.508, 6.568, 9.5], [1.875, 0.425, 11.193], [8.62, 5.064, 6.736], [3.021, 6.167, 8.042], [10.352, 0.966, 12.747], [8.783, 7.765, 11.1], [5.083, 8.14, 10.716], [9.133, 4.933, 12.952], [3.666, 7.218, 10.397], [7.585, 6.334, 15.229], [2.794, 5.012, 12.57], [2.45, 4.68, 5.833], [6.457, 4.384, 8.065], [3.416, 8.642, 6.297], [3.221, 0.674, 7.476], [8.245, 5.903, 9.272], [1.993, 8.897, 7.093], [6.089, 3.212, 7.014], [3.351, 5.28, 15.041], [8.752, 9.887, 7.358], [2.376, 6.126, 6.528], [6.188, 8.374, 7.848], [5.011, 3.895, 6.01], [3.857, 1.605, 9.936], [1.493, 4.598, 11.754], [3.516, 0.525, 11.112], [9.232, 0.253, 6.059], [7.794, 6.539, 10.722], [2.948, 6.833, 15.366], [0.744, 7.982, 7.62], [3.233, 3.182, 7.829], [9.786, 8.64, 7.531], [1.216, 7.608, 9.178], [7.53, 5.58, 7.852], [8.826, 3.444, 6.637], [0.48, 1.343, 7.676], [0.002, 1.269, 6.117], [3.533, 9.895, 5.267], [1.72, 5.404, 10.338], [3.462, 3.5, 6.229], [7.404, 2.807, 6.166], [4.726, 8.61, 7.23], [8.807, 0.345, 8.678], [3.287, 2.171, 5.323], [6.851, 7.6, 14.422], [3.953, 1.818, 8.378], [2.533, 6.871, 16.92], [2.821, 0.724, 5.87], [4.267, 7.746, 14.886], [9.991, 2.781, 5.71], [5.948, 0.498, 15.362], [9.069, 2.975, 8.179], [5.364, 7.408, 13.679], [6.768, 6.92, 7.43], [9.789, 1.638, 8.736], [0.836, 6.633, 6.69], [3.995, 4.798, 13.616], [7.237, 9.408, 7.184], [4.123, 9.603, 10.799], [1.375, 3.011, 11.715], [8.872, 5.802, 14.363], [3.229, 7.18, 5.616], [1.272, 0.677, 5.356], [6.199, 6.814, 10.768], [8.701, 9.246, 17.746], [5.966, 8.744, 9.407], [1.504, 0.927, 18.079], [7.248, 6.442, 19.308], [6.058, 9.049, 19.449], [9.561, 5.184, 23.603], [1.504, 5.19, 23.642], [7.072, 3.442, 21.834], [9.744, 1.968, 14.537], [0.356, -0.066, 23.223], [0.247, 8.379, 15.999], [9.599, 3.434, 21.645], [1.505, 8.684, 23.642], [4.149, -0.015, 17.777], [4.306, 5.196, 23.584], [8.006, 2.479, 17.99], [2.937, 8.689, 22.107], [4.981, 1.582, 16.818], [2.922, 10.344, 19.239], [3.315, 8.374, 19.87], [4.307, 1.695, 23.585], [0.123, 6.484, 18.568], [9.598, 6.936, 21.646], [4.347, 6.941, 21.625], [0.503, 0.739, 15.749], [3.139, 1.696, 20.013], [8.189, 5.192, 22.13], [0.851, 3.274, 15.063], [8.189, 1.692, 22.13], [0.357, 6.937, 23.224], [7.074, 6.944, 21.834], [5.597, -0.056, 23.217], [4.306, 8.693, 23.581], [1.945, 2.21, 16.282], [0.358, 3.436, 23.224], [1.818, -0.064, 21.824], [4.346, 3.439, 21.629], [8.283, 4.436, 18.177], [9.725, 1.126, 18.384], [2.684, 5.348, 19.804], [5.599, 3.443, 23.217], [6.152, 3.154, 17.354], [8.598, 8.669, 20.107], [6.746, 5.194, 23.647], [1.305, 9.032, 18.582], [1.821, 3.439, 21.827], [9.562, 8.692, 23.602], [5.412, 7.236, 19.768], [0.638, 3.085, 17.985], [1.508, 1.685, 23.642], [6.804, 0.706, 17.812], [5.599, 6.944, 23.214], [3.487, 2.958, 17.611], [5.286, 4.748, 19.339], [1.989, 7.06, 18.801], [6.452, 5.187, 17.711], [8.067, 5.368, 11.85], [2.938, 1.688, 22.11], [6.749, 1.695, 23.652], [7.07, -0.055, 21.835], [3.689, 3.65, 19.474], [6.746, 8.695, 23.648], [2.937, 5.191, 22.11], [7.633, 10.321, 19.434], [1.818, 6.939, 21.822], [8.188, 8.694, 22.128], [8.842, 2.621, 16.19], [9.084, 3.404, 13.31], [7.838, 1.724, 19.989], [4.345, -0.058, 21.628], [9.566, 1.686, 23.598], [9.597, -0.068, 21.643], [8.852, 7.363, 18.656], [0.059, 9.91, 17.226], [8.075, 0.696, 14.335], [6.481, 5.259, 15.628], [10.267, 1.756, 10.239], [5.124, 5.889, 13.223], [3.54, 1.588, 15.429], [0.52, 8.123, 14.693], [4.878, 2.059, 13.123], [8.114, 6.828, 16.699], [6.738, 0.969, 14.369], [6.06, 8.945, 16.766], [8.313, 9.543, 12.625], [3.982, 1.295, 12.456], [6.173, 1.613, 13.289], [10.254, 8.516, 13.671], [0.409, 1.814, 18.302], [5.162, 6.91, 17.854], [10.15, 4.838, 16.601], [0.681, 7.789, 11.67]]}, "run_times": ["melt and quench of 2 cells with the learned potential PET-MAD, 64 runs (162 atoms): 2,868 to 6,389 s each on 4 vCPUs (AMD EPYC).", "r²SCAN relaxation, 128 runs (162 atoms): 114 to 1,656 s each on 16 vCPUs (AMD EPYC, Intel Xeon).", "HSE06 single point, 4 runs (162 atoms): 556 to 766 s each on 16 vCPUs (AMD EPYC, Intel Xeon)."]}